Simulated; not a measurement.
{"formula": "CsAgUTe3", "space_group": "Cmcm", "property": "a calculation that gave no result", "of": {"calculation": "harmonic phonons", "settings": {"functional": "r2SCAN", "listed": true}}, "method": {"name": "harmonic phonons, for the crystal as relaxed in r²SCAN+rVV10", "program": "dft"}, "notes": ["The remaining notes are on the crystal's structure and ground state.", "A partly filled 5f shell has several states in r²SCAN, and a calculation can end in one that is up to 0.1 eV per atom above the lowest, with another gap and another ranking of the magnetic orders.", "The ground state's moments on uranium are the spins alone, without the orbital moments that spin–orbit coupling brings. The real moments on uranium, and their order, may be quite different, or they may vanish.", "With moments on an open 5f shell, the gap in r²SCAN+rVV10 was typically one to two thirds of HSE06's in our tests, both without spin–orbit coupling, which may narrow them.", "With spin–orbit coupling a gap in r²SCAN+rVV10 is usually too narrow, so it needn't be nearer the real one than the gap without.", "r²SCAN+rVV10 can choose the wrong magnetic order, or give one to a crystal that really has none."], "caution": "The crystal's structure or ground state is in some doubt; see the notes after the results.", "structure": {"cell": {"a": 4.455, "b": 16.588, "c": 11.584}, "sites": [["Cs", "4c", 0, 0.2522, 0.25], ["Ag", "4c", 0, 0.5405, 0.25], ["U", "4a", 0, 0, 0], ["Te", "4c", 0, 0.938, 0.25], ["Te", "8f", 0, 0.3738, 0.5452]], "relaxed_in": "r²SCAN+rVV10", "starting_structure": "a calculated one from the Open Quantum Materials Database"}, "ground_state": {"method": "r²SCAN+rVV10", "program": "dft", "energy_above_hull_meV_per_atom": 0, "magnetic_order": "antiferromagnetic"}, "notes_on_the_results": {"notes": ["It was stopped before it finished.", "The remaining notes are on the crystal's structure and ground state.", "The ground state's band edges weren't searched for again with spin–orbit coupling, so its gap with that may be too wide."]}, "run_times": {"this_calculation": ["r²SCAN+rVV10 single point, with its SCF unconverged, 84 runs (spin-polarised): from 34 min (24 atoms, 64 k-points) to 3.9 h (48 atoms, 32 k-points) on 16 vCPUs, summing to 180 h.", "r²SCAN+rVV10 single point, 27 runs (24 atoms, 64 k-points, spin-polarised): 20 to 68 min each on 32 vCPUs, summing to 18 h.", "r²SCAN+rVV10 single point, 7 runs (48 atoms, 32 k-points, spin-polarised): 2.6 to 3.9 h each on 16 vCPUs (AMD EPYC), summing to 22 h.", "PBEsol+U single point (24 atoms, 12 k-points, spin-polarised): 3.7 min on 4 vCPUs (AMD EPYC).", "PBEsol+U search for the lowest filling of the orbitals (24 atoms, 4 k-points, spin-polarised, light settings): 8.2 min on 4 vCPUs (AMD EPYC).", "Together these used 3795 vCPU-hours."]}}